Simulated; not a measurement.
{"formula": "BaMnBiF", "space_group": "P4/nmm", "property": "surface energy and band edges", "of": {"face": "(1 0 0)", "termination": "BaMnBiF, with BaMnBiF at 2.26 Å beneath it as cut"}, "method": {"name": "r²SCAN+rVV10 on a slab, with HSE06 for the band edges that are marked so", "program": "dft", "known_error": "Magnets with a gap are untested, and on ten faces of other crystals ionisation energies were on average 0.8 eV too low in r²SCAN and 0.4 eV off in HSE06, and up to 1.7 and 1.1 too low."}, "notes": ["The slab was started in the crystal's magnetic order, and no other was tried at the face.", "The band edges are the crystal's own, and leave out the face's states in the gap.", "The moments are sizes, for each element's outermost atoms, however deep those lie. Each is within a sphere whose radius is about 0.4 of its atom's shortest bond, so a change in that bond at the face changes the value by that alone.", "The cut breaks 9.0 Ba–Bi (3.67 Å), 4.5 Ba–F (2.66 Å) and 4.5 Mn–Bi (2.83 Å) bonds per nm², besides 4.5 Mn–Mn (3.20 Å) contacts, for the two new faces together.", "The slab's atoms weren't shaken in DFT, so any distortion that orders the orbitals at the face may have been missed. In our tests with a U on six faces whose ions have a choice of orbitals, shaking lowered two surface energies, by 12 and 23%.", "The slab is bare and stoichiometric. A learned potential (PET-OMat) chose its cut and starting positions, from which r²SCAN+rVV10 relaxed it, with its middle held. A reconstruction may have been missed.", "The remaining notes are on the crystal's structure and ground state.", "Without spin–orbit coupling, the gap in r²SCAN+rVV10 of a compound of Pb, Bi or Po can be far wider than the real one, as it is in PbTe and Bi₂Te₃.", "With spin–orbit coupling a gap in r²SCAN+rVV10 is usually too narrow, so it needn't be nearer the real one than the gap without.", "r²SCAN+rVV10 can choose the wrong magnetic order, or give one to a crystal that really has none."], "caution": "Some of these results are doubtful; see the notes after them.", "structure": {"origin_choice": 2, "cell": {"a": 4.526, "c": 9.79}, "sites": [["Ba", "2c", 0.25, 0.25, 0.358], ["Mn", "2a", 0.75, 0.25, 0], ["Bi", "2c", 0.25, 0.25, 0.8259], ["F", "2b", 0.75, 0.25, 0.5]], "relaxed_in": "r²SCAN+rVV10", "starting_structure": "a calculated one from the Open Quantum Materials Database", "slab": {"atoms": 80, "thickness_A": 22.6, "surface_cell": {"a": 4.53, "b": 19.58, "gamma": 90.0}}}, "values": {"surface_energy_J_per_m2": 0.81, "ionisation_energy_eV": 3.46, "electron_affinity_eV": 2.43, "ionisation_energy_hse06_eV": 3.67, "electron_affinity_hse06_eV": 2.26, "gap_at_face_eV": 0.76, "filled_surface_states_above_valence_top_eV": 0.27, "tensile_surface_stress_averaged_over_directions_N_per_m": 0.0, "outer_atoms_move_out_from_slab_middle_A": {"Ba": -0.15, "Mn": -0.37, "Bi": 0.18, "F": -0.12}, "moment_within_spheres_of_topmost_atoms_μB": {"Mn": 4.26}, "their_moment_within_spheres_in_the_crystal_μB": {"Mn": 4.27}}, "ground_state": {"method": "r²SCAN+rVV10", "program": "dft", "energy_above_hull_meV_per_atom": 0, "magnetic_order": "antiferromagnetic"}, "notes_on_the_results": {"notes": ["Those differ slightly, which adds to the error of any difference between the runs, and can by itself fail a check.", "The values leave out spin–orbit coupling, which takes the crystal's gap from 1.02 to 0.74 eV, and can move both band edges."]}, "run_times": {"this_property": ["The learned potential PET-OMat, first guess at the structure, which DFT may not use (16 atoms): 7 s on 4 vCPUs (Intel Xeon).", "The learned potential PET-OMat, screening and relaxations of candidate slabs, 5 runs (at most 96 atoms): from 50 s (1 face) to 2.6 min (12 faces) on 16 vCPUs, summing to 6.2 min.", "r²SCAN+rVV10 single point, 15 runs (spin-polarised): from 12 s (16 atoms, 91 k-points) to 8.7 min (32 atoms, 144 k-points, cell with vacuum) on 16 vCPUs, summing to 31 min.", "r²SCAN+rVV10 single point (16 atoms, 50 k-points, spin-polarised): 10 s on 4 vCPUs (Intel Xeon).", "r²SCAN+rVV10 relaxation in a fixed cell, 6 runs (spin-polarised, cell with vacuum): from 68 s (48 atoms, 4 k-points, 5 steps) to 5.5 min (80 atoms, 10 k-points, 5 steps) on 16 vCPUs (Intel Xeon), summing to 19 min.", "r²SCAN+rVV10 single point with band energies, 3 runs (bands at 13 k-points, spin-polarised, cell with vacuum): from 4.2 min (80 atoms, 14 k-points) to 13 min (96 atoms, 7 k-points) on 16 vCPUs (Intel Xeon), summing to 22 min.", "r²SCAN+rVV10 single point with band energies (16 atoms, 36 k-points, bands at 1 k-point, spin-polarised): 10 s on 4 vCPUs (Intel Xeon).", "HSE06 single point, 4 runs (spin-polarised): from 27 s (16 atoms, 36 k-points) to 32 min (64 atoms, 4 k-points, cell with vacuum) on 16 vCPUs, summing to 49 min.", "PBEsol+U single point (16 atoms, 16 k-points, spin-polarised): 10 s on 4 vCPUs (Intel Xeon 6975P-C).", "HSE06 single point (16 atoms, 36 k-points, spin-polarised): 2.4 min on 16 vCPUs (AMD EPYC).", "Together these used 35 vCPU-hours.", "These runs were for 4 cuts of its faces together."]}}